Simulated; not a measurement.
{"formula": "CsTlNbCl6", "space_group": "C2/c", "property": "magnetic ground state among collinear orders", "method": {"name": "r²SCAN+rVV10", "program": "dft", "known_error": "On insulators without a U in our tests, it told rightly whether a magnet has a net moment or is an antiferromagnet in 124 of 135, missed measured ordered moments by 0.4 μB on average, and gave an order to 9 of 22 that really have none. Its competing phases and elements may have used any of our builds. Put on one zero, their energies agreed within 0.13 meV per atom in nine of ten, but about one magnetic run in fifty ended in another state."}, "notes": ["The moments are spins alone, and a site's is that within a sphere whose radius is about 0.4 of its atom's shortest bond. That holds only a third to three quarters of a 4d or 5d ion's spin.", "The values with spin–orbit coupling rest on a further run, with no atom moved and the spins started along c. All the others leave it out.", "Without a U, the gap in r²SCAN+rVV10 of a compound with moments on an open d shell can be several times too narrow."], "caution": "Some of these results are doubtful; see the notes after them.", "structure": {"cell": {"a": 8.329, "b": 10.824, "c": 13.104, "beta": 95.51}, "sites": [["Cs", "4a", 0, 0, 0], ["Tl", "4e", 0, 0.2647, 0.25], ["Nb", "4e", 0, 0.657, 0.25], ["Cl", "8f", 0.1561, 0.4955, 0.342], ["Cl", "8f", 0.1731, 0.3357, 0.6137], ["Cl", "8f", 0.1743, 0.1902, 0.8426]], "relaxed_in": "r²SCAN+rVV10", "starting_structure": "a calculated one from the Alexandria database"}, "values": {"magnetic_order": "ferromagnetic", "kind_of_order_is_decided_in_this_method": false, "net_moment_μB_per_formula_unit": 1.0, "magnetisation_T": 0.04, "site_moments_μB": {"Nb": 0.63}, "with_spin_orbit": {"sizes_of_spin_moments_μB": {"Nb": 0.62}, "net_spin_moment_μB_per_formula_unit": 1.0}, "without_it_on_the_same_k_points": {"sizes_of_spin_moments_μB": {"Nb": 0.63}, "net_spin_moment_μB_per_formula_unit": 1.0}, "list_of_orders_from_another_structure_or_filling": [{"order": "parallel spins", "energy_meV_per_magnetic_atom": 0}, {"order": "spins opposed in none of the Nb–Nb pairs at 6.83 Å and half at 7.38 Å", "energy_meV_per_magnetic_atom": 0.0}, {"order": "spins opposed in none of the Nb–Nb pairs at 6.83 Å and all at 7.38 Å", "energy_meV_per_magnetic_atom": 0.1}, {"order": "spins opposed in half of the Nb–Nb pairs at 6.83 Å and none at 7.38 Å", "energy_meV_per_magnetic_atom": 0.8}, {"order": "spins opposed in all of the Nb–Nb pairs at 6.83 Å and all at 7.38 Å", "energy_meV_per_magnetic_atom": 1.1}]}, "ground_state": {"method": "r²SCAN+rVV10", "program": "dft", "energy_above_hull_meV_per_atom": 93}, "notes_on_the_results": {"notes": ["By their coarse meshes of k-points, the list's energies can be several meV off.", "The runs in the list of orders had another structure, spin state or filling of the orbitals than the ground state, so their energies don't measure the coupling of its spins.", "The crystal's relaxation moved far from the starting structure.", "The crystal's relaxation began in space group P-31c with 18 atoms in the primitive cell, and didn't keep that symmetry.", "The magnetic order is undecided, since the lowest states are too close to rank with confidence. One of them has opposed spins and no net moment, and the values are for another.", "This is the lowest state found from 14 collinear starts. The list's distances and energies, per Nb, are from rougher runs with fewer k-points, on one structure close to the final one. With the two compared states relaxed and with the full k-points, the best other state (spins opposed in none of the pairs at 6.83 Å and all at 7.38 Å) lies 0.1 meV per Nb higher. The gap depends on the order: in r²SCAN+rVV10 and on the same k-points, another state, with opposed spins and no net moment, has a gap that is 0.05 eV wider. In the rougher runs, an opposed order at +0.8 meV per Nb has a gap in r²SCAN+rVV10 that is 0.10 eV wider than parallel spins'. The list leaves out further states, from +1.3 up.", "The starting structure's symmetry leaves electrons in a partly filled degenerate level, so strains that split it were tried too, and led to this state.", "Parallel spins gain 70 meV per Nb on leaving the crystal's symmetry, under which the electrons share a degenerate level's orbitals equally. That comes from filling some of those orbitals rather than others, together with the distortion, and mostly from the filling if the atoms hardly move."]}}